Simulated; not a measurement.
{"formula": "CsIn5Br6", "space_group": "C2/m", "property": "refractive index and optical absorption", "method": {"name": "r²SCAN+rVV10 by independent particles, moved to HSE06's gap, without excitons, local fields, phonons or spin–orbit coupling", "program": "dft", "known_error": "In our tests on 54 crystals with direct gaps over 1.2 eV, it missed the refractive index measured below the gap by 3% on average, while Abbe numbers were about a quarter too high, and absorption near the edge was often only half the measured."}, "notes": ["The onsets share the error of HSE06's gap. In our tests on 31 oxides and halides of Zn, Cd, Ga, In, Ge, Sn or Sb, HSE06's gap was nearly always narrower than the measured one, by 0.55 eV on average.", "The remaining notes are on the crystal's structure and ground state.", "The gap of a halide in r²SCAN+rVV10 is typically 25 to 35% too narrow, by our tests."], "structure": {"cell": {"a": 8.312, "b": 12.836, "c": 8.366, "beta": 104.63}, "sites": [["Cs", "2a", 0, 0, 0], ["In", "2d", 0, 0.5, 0.5], ["In", "4g", 0, 0.321, 0], ["In", "4h", 0, 0.15, 0.5], ["Br", "4i", 0.3117, 0, 0.7962], ["Br", "8j", 0.2202, 0.3176, 0.7146]], "relaxed_in": "r²SCAN+rVV10", "starting_structure": "a calculated one from the Alexandria database"}, "values": {"refractive_index_at_long_wavelengths": 2.28, "electronic_permittivity": 5.18, "refractive_index_at_589_nm": 2.5, "refractive_index_at_589_nm_by_polarisation": {"along b": 2.49, "at 21° from c": 2.5, "at 36° from a": 2.51}, "birefringence_at_long_wavelengths": 0.022, "birefringence_at_589_nm": 0.019, "abbe_number": null, "onset_of_direct_absorption_at_1_per_μm_eV": 2.37, "onset_above_band_gap_eV": 0.26, "onset_of_direct_absorption_at_10_per_μm_eV": 3.04, "direct_absorption_at_589_nm_per_μm": 0, "efficiency_of_an_ideal_solar_cell_0.5_μm_thick_by_direct_absorption_percent": 13.5}, "ground_state": {"method": "r²SCAN+rVV10", "program": "dft", "energy_above_hull_meV_per_atom": 75, "magnetic_order": "none"}, "notes_on_the_results": {"notes": ["Every transition is moved up by 0.42 eV, which makes the least direct gap 2.25 eV, as in HSE06. The band gap in HSE06 is 2.11 eV, and without phonons nothing is absorbed between the two.", "The transition across r²SCAN+rVV10's least direct gap, at Γ, is weak: its Kane energy 2|p|²/m is 0.88 eV, as a mean over polarisations. The first transition at that point whose mean Kane energy is 1 eV or more lies 1.28 eV higher.", "Some polarisation reaches 1 per μm at 2.28 eV, and at 2.56 eV all of them do, a spread of 0.28 eV. The first polarisation lies nearly perpendicular to the ab plane and the last along b, 90° apart.", "Up to 9 eV, the mean ε₂, smoothed by 0.1 eV, has a peak of 8.1 at 5.3 eV.", "The mean index rises by 0.2611 from 656 to 486 nm, for an Abbe number of 5.8, which doesn't count, since the crystal absorbs at or near those wavelengths.", "Sunlight (AM1.5G) offers 12.3 mA/cm² above the band gap of 2.11 eV, of which a film 500 nm thick on a mirror, with no reflection at its front, absorbs 8.2 by direct transitions. With only the radiative loss of a perfect absorber with that gap, a film's efficiency would be 13.5%."]}, "run_times": {"this_property": ["HSE06 single point with band energies (12 atoms, 3×3×3 k-mesh, bands at 4 k-points): 29 s on 16 vCPUs (Intel Xeon).", "r²SCAN+rVV10 single point with independent-particle optics (12 atoms, 45 k-points, 132 bands, k·p interpolation between the k-points): 2.2 min on 4 vCPUs (Intel Xeon).", "r²SCAN+rVV10 single point with independent-particle optics (12 atoms, 45 k-points, 1 k-point for the optics, 25 empty bands): 56 s on 4 vCPUs (Intel Xeon).", "Together these used 20 vCPU-minutes."]}}